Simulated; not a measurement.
{"formula": "Ca3Ir4Ge13", "space_group": "Pm-3n", "property": "relaxed structure and formation energy", "method": {"name": "r²SCAN", "program": "dft", "known_error": "On alloys and other crystals with few anions or none in our tests, it missed measured formation enthalpies by 0.05 eV per atom and volumes by 1.5% on average. Its competing phases and elements may have used any of our builds. Put on one zero, their energies agreed within 0.13 meV per atom in nine of ten, but about one magnetic run in fifty ended in another state."}, "notes": ["A learned potential took the relaxation's first steps, and DFT finished it. No distortion of lower symmetry was looked for, except any that an order of spins or orbitals brings, so the crystal may be unstable against one.", "The values with spin–orbit coupling rest on a further run, with no atom moved. All the others leave it out.", "The hull is built from a list of measured and predicted phases of these elements, in the same method. Most of those were relaxed by a learned potential and then loosely by DFT, which in a few left the potential's cell as it was.", "In our tests the cohesive energies of 22 transition metals missed by 0.4 eV per atom on average, and a compound carries its elements' errors in proportion.", "The states at the Fermi level are averaged over about 0.1 eV.", "A label such as Ge1 counts that element's sites, in the structure's order.", "The formation energy is relative to fcc Ca, fcc Ir and diamond Ge.", "Our list of phases has no other structure of this formula, so none was compared."], "structure": {"cell": {"a": 9.043}, "sites": [["Ca", "6c", 0.25, 0, 0.5], ["Ir", "8e", 0.25, 0.25, 0.25], ["Ge", "2a", 0, 0, 0], ["Ge", "24k", 0, 0.1418, 0.2948]], "relaxed_in": "r²SCAN", "before_relaxation": {"source": "a calculated one from the Materials Project", "space_group": "Pm-3n", "cell": {"a": 9.05}, "sites": [["Ca", "6c", 0.25, 0, 0.5], ["Ir", "8e", 0.25, 0.25, 0.25], ["Ge", "2a", 0, 0, 0], ["Ge", "24k", 0, 0.1417, 0.2949]]}}, "values": {"formation_energy_eV_per_atom": -0.417, "energy_above_hull_meV_per_atom": 35, "cohesive_energy_eV_per_atom": 4.68, "band_gap_eV": 0.0, "states_at_fermi_level_per_eV_per_atom": 0.34, "unenhanced_sommerfeld_coefficient_mJ_per_K2_per_mol_of_atoms": 0.81, "density_g_per_cm3": 8.23, "volume_Å3_per_atom": 18.49, "magnetic_order": "none", "formation_energy_with_spin_orbit_eV_per_atom": -0.411, "band_gap_with_spin_orbit_eV": 0.0, "states_at_fermi_level_with_spin_orbit_per_eV_per_atom": 0.35, "dimensions_of_bonding": 3, "is_polar": false, "nearest_neighbours_Å": {"Ir–Ge": 2.5, "Ge–Ge": 2.56, "Ca–Ge": 3.19}, "neighbours": {"Ca": "12 Ge (8 at 3.19 and 4 at 3.26 Å) and 4 Ir at 3.20 Å", "Ir": "6 Ge at 2.50 Å and 3 Ca at 3.20 Å", "Ge1": "12 Ge at 2.96 Å [distorted icosahedron]", "Ge2": "2 Ir at 2.50 Å, 8 Ge (1 at 2.56, 1 at 2.96 and 6 at 3.27 Å) and 3 Ca (2 at 3.19 and 1 at 3.26 Å)"}, "lowest_mixture_of_other_formulas": [{"formula": "CaIr2Ge2", "space_group": "I4/mmm", "share_of_atoms": 0.5, "formation_energy_eV_per_atom": -0.736, "structure_is_from": "the Materials Project"}, {"formula": "Ge", "share_of_atoms": 0.35}, {"formula": "CaGe2", "space_group": "R-3m", "share_of_atoms": 0.15, "formation_energy_eV_per_atom": -0.56, "structure_is_from": "the Materials Project"}], "energy_above_that_mixture_meV_per_atom": 35}, "measured": ["Measured: band gap 0 eV (Pr3Rh4Sn13 type, cP40, a metal, no gap)."], "notes_on_the_results": {"notes": ["The relaxed crystal is itself among the listed phases, one from the Materials Project, and the Materials Project or the COD lists a sample in its space group.", "No moments survive from a start with parallel spins."]}, "run_times": {"relaxation_and_ground_state": ["The learned potential PET-MAD, first guess at the structure, which DFT may not use (40 atoms): 18 s on 4 vCPUs (AMD EPYC).", "r²SCAN single point, 2 runs (40 atoms, spin-polarised): 16 s (3×3×3 k-mesh) and 19 s (54 k-points, light settings) on 16 vCPUs (AMD EPYC).", "r²SCAN single point (40 atoms, 54 k-points, light settings): 34 s on 4 vCPUs (AMD EPYC).", "r²SCAN relaxation, 2 runs (40 atoms): 29 s (54 k-points, 6 steps) and 32 s (128 k-points, 3 steps) on 16 vCPUs (AMD EPYC).", "r²SCAN single point with band energies, 2 runs (40 atoms, 54 k-points, bands at 36 k-points): 34 to 35 s each on 16 vCPUs (AMD EPYC).", "r²SCAN single point with density of states (40 atoms, 32 k-points, 256-point k-mesh for the density of states): 14 s on 16 vCPUs (AMD EPYC).", "r²SCAN+SOC single point with density of states (40 atoms, 32 k-points, 256-point k-mesh for the density of states): 71 s on 16 vCPUs (AMD EPYC).", "Together these used 70 vCPU-minutes."]}}